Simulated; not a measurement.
{"formula": "HoMo2SbO9", "space_group": "C2/c", "property": "electric field gradients and quadrupole couplings", "method": {"name": "r²SCAN", "program": "our DFT code", "known_error": "In our tests on 74 crystals, 83 quadrupole couplings of various elements lay typically 10% from the measured ones, and within 25% four times in five, though small ones can be far off."}, "notes": ["The gradients are for atoms at rest. Vzz is the tensor's principal value of largest size. A coupling is the size of eQVzz/h, for the isotope's tabulated quadrupole moment Q (Stone, IAEA, INDC(NDS)-0833, 2021). A site's number counts its element's sites in the structure's order.", "Spin–orbit coupling is left out, which can move the gradients at and beside Sb. In our tests it moved some heavy elements' by next to nothing, and Bi's in Bi₂Se₃ by over half.", "Any hyperfine field from the 4f moments of Ho is left out.", "The remaining notes are on the crystal's structure and ground state.", "Ho is calculated as trivalent, with its 4f electrons held in the core, so their moment and levels are left out. Its PAW file is pslibrary's, regenerated with an added f projector that was set by agreement with VASP.", "The gap in r²SCAN is usually too narrow, but the 4f levels that are left out, above all Pr's and Tb's, can really lie inside a wide gap, and make the real one narrower still.", "The ground state's values with spin–orbit coupling are our DFT code's without it, plus the changes that VASP finds in r²SCAN, since our DFT code can't add it with our PAW files that hold 4f electrons in the core."], "caution": "Some of these results are doubtful; see the notes after them.", "values": {"sites": {"Ho1": {"Vzz_1e21_V_per_m2": null}, "Ho2": {"Vzz_1e21_V_per_m2": null}, "Mo1": {"Vzz_1e21_V_per_m2": 8.77, "asymmetry": 0.29, "isotope": "95Mo", "quadrupole_coupling_size_MHz": 4.67, "highest_NQR_line_MHz": 1.38}, "Mo2": {"Vzz_1e21_V_per_m2": 1.73, "asymmetry": 0.44, "isotope": "95Mo", "quadrupole_coupling_size_MHz": 0.923, "highest_NQR_line_MHz": 0.267}, "Sb": {"Vzz_1e21_V_per_m2": -39.8, "asymmetry": 0.06, "Vzz_axis": "at 38° to its shortest bond (to O)", "isotope": "121Sb", "quadrupole_coupling_size_MHz": 523, "highest_NQR_line_MHz": 157}, "O1": {"Vzz_1e21_V_per_m2": 6.35, "asymmetry": 0.92, "isotope": "17O", "quadrupole_coupling_size_MHz": 3.93, "highest_NQR_line_MHz": 1.05}, "O2": {"Vzz_1e21_V_per_m2": 2.38, "asymmetry": 0.99, "isotope": "17O", "quadrupole_coupling_size_MHz": 1.47, "highest_NQR_line_MHz": 0.391}, "O3": {"Vzz_1e21_V_per_m2": 2.6, "asymmetry": 0.26, "isotope": "17O", "quadrupole_coupling_size_MHz": 1.61, "highest_NQR_line_MHz": 0.477}, "O4": {"Vzz_1e21_V_per_m2": -2.45, "asymmetry": 0.74, "isotope": "17O", "quadrupole_coupling_size_MHz": 1.52, "highest_NQR_line_MHz": 0.42}, "O5": {"Vzz_1e21_V_per_m2": -3.21, "asymmetry": 0.84, "isotope": "17O", "quadrupole_coupling_size_MHz": 1.99, "highest_NQR_line_MHz": 0.54}, "O6": {"Vzz_1e21_V_per_m2": 2.49, "asymmetry": 0.52, "isotope": "17O", "quadrupole_coupling_size_MHz": 1.54, "highest_NQR_line_MHz": 0.441}, "O7": {"Vzz_1e21_V_per_m2": 1.8, "asymmetry": 0.73, "isotope": "17O", "quadrupole_coupling_size_MHz": 1.11, "highest_NQR_line_MHz": 0.308}, "O8": {"Vzz_1e21_V_per_m2": 3.85, "asymmetry": 0.55, "isotope": "17O", "quadrupole_coupling_size_MHz": 2.38, "highest_NQR_line_MHz": 0.679}, "O9": {"Vzz_1e21_V_per_m2": 8.68, "asymmetry": 0.1, "isotope": "17O", "quadrupole_coupling_size_MHz": 5.37, "highest_NQR_line_MHz": 1.61}}}, "structure": {"cell": {"a": 12.874, "b": 14.053, "c": 10.677, "beta": 123.93}, "sites": [["Ho", "4e", 0, 0.1261, 0.25], ["Ho", "4e", 0, 0.6708, 0.25], ["Mo", "8f", 0.1531, 0.1067, 0.0264], ["Mo", "8f", 0.2461, 0.1883, 0.6953], ["Sb", "8f", 0.1352, 0.4816, 0.5341], ["O", "8f", 0.0183, 0.4414, 0.6015], ["O", "8f", 0.081, 0.014, 0.8985], ["O", "8f", 0.0827, 0.2145, 0.9329], ["O", "8f", 0.1167, 0.2627, 0.2714], ["O", "8f", 0.133, 0.0883, 0.1754], ["O", "8f", 0.14, 0.1655, 0.5031], ["O", "8f", 0.1783, 0.2697, 0.7543], ["O", "8f", 0.187, 0.4085, 0.9224], ["O", "8f", 0.2144, 0.4235, 0.2021]], "relaxed_in": "r²SCAN", "starting_structure": "a calculated one from the Materials Project"}, "ground_state": {"method": "r²SCAN", "program": "our DFT code", "energy_above_hull_meV_per_atom": 0, "magnetic_order_without_4f_moments": "none"}, "notes_on_the_results": {"notes": ["In 10²¹ V/m², Vzz comes out as +6.47 (asymmetry 0.63) at Ho1 and +5.91 (asymmetry 0.02) at Ho2. That isn't given as a value, since the 4f electrons are frozen as a round shell, which leaves out their own gradient.", "Among the atoms of Sb, Vzz lies along 2 different directions.", "By Löwdin's projections, Sb's p orbital along the axis of Vzz holds 0.84 electrons, and the two across it 0.49 each on average. These counts move charge from anions to cations, so they compare only between sites with like neighbours, and to about 0.03 electron. In our tests such counts followed large changes of a gradient, but not always those of about 10%.", "Where the asymmetry is near 1, Vzz's sign and axis say little."]}, "run_times": {"this_property": ["Our DFT code, r²SCAN single point with electric field gradients (52 atoms, 60 k-points): 44 s on 16 vCPUs (AMD EPYC).", "Our DFT code, r²SCAN single point (52 atoms, 60 k-points): 55 s on 16 vCPUs (AMD EPYC).", "Together these used 26 vCPU-minutes."]}}